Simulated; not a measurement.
{"formula": "CsHSO4", "space_group": "P2_1/c", "property": "Bader charges", "method": {"name": "r²SCAN, with Bader's analysis of the density", "program": "our DFT code", "known_error": "In our tests on over 100 crystals, our DFT code's and VASP's mean charges of an element differed by 0.01 e in the median, and by about 0.3 e at most, in perchlorates, where our DFT code's match a calculation with all the electrons."}, "notes": ["Sites are numbered by element in the order of the structure's list, and are given only where an element's atoms differ by 0.05 e or more.", "A Bader charge is not an oxidation state: in a salt it's usually smaller, and in an alloy it also counts how the atoms share the space.", "Our own script averages the atoms' charges, and gives any maximum of the density on a bond between two like atoms of a non-metal or metalloid to those atoms.", "The remaining notes are on the crystal's structure and ground state.", "The gap in r²SCAN is typically 20 to 30% too narrow, by our tests."], "structure": {"cell": {"a": 7.634, "b": 8.083, "c": 7.823, "beta": 105.03}, "sites": [["Cs", "4e", 0.2147, 0.1255, 0.1867], ["H", "4e", 0.3562, 0.6486, 0.9892], ["S", "4e", 0.2486, 0.638, 0.2184], ["O", "4e", 0.098, 0.7406, 0.1237], ["O", "4e", 0.1956, 0.0055, 0.8041], ["O", "4e", 0.3408, 0.5616, 0.0767], ["O", "4e", 0.3922, 0.7368, 0.3374]], "relaxed_in": "r²SCAN", "starting_structure": "a calculated one from the Materials Project"}, "values": {"mean_charges_e": {"Cs": 0.93, "H": 0.66, "S": 4.03, "O": -1.41}, "charges_of_unlike_sites_e": {"O1": -1.43, "O2": -1.43, "O3": -1.34, "O4": -1.42}, "mean_basin_volumes_Å3": {"Cs": 36.5, "H": 1.4, "S": 3.7, "O": 18.0}}, "ground_state": {"method": "r²SCAN", "program": "our DFT code", "energy_above_hull_meV_per_atom": 0, "magnetic_order": "none"}, "notes_on_the_results": {"notes": ["The basins leave out 3% of the cell, where the density is under 0.001 electrons per bohr³."]}, "run_times": {"this_property": ["Our DFT code, r²SCAN single point with Bader charges (28 atoms, 90 k-points): 22 s on 16 vCPUs (AMD EPYC)."]}}